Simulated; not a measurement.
{"material": "R3c LiTaO₃(11-20) on Fm-3m TiN(100)", "what": "A dielectric film's permittivity, and the inverse capacitance of its ideal interface, calculated in r²SCAN+rVV10", "check_against_measurements": "The interface capacitance from this method failed its check against measurements, so it is only an ideal, abrupt interface's and shouldn't be taken for a real device's. On six measured capacitors it did worse than guessing, being about 60 m²/F too low for two of amorphous Al₂O₃, for which sapphire stood in, and from 7 too low to 9 too high for the others. The permittivities were far better than guessing, but also missed the bars that were set beforehand: the static one through a few crystals with soft modes, and the electronic one narrowly.", "cell": {"method": "Both lattices are from r²SCAN+rVV10 in VASP, and the electrode is strained to fit the film. This is the pair's smallest fit, whose faces needn't be those that would grow. The learned potential PET-MAD, with D3's dispersion, relaxed 32 placings and chose the endings and how the two lie. r²SCAN+rVV10 in our DFT code then relaxed the stack to 0.01 eV/Å, within any symmetry that it nearly had, and with the electrode's last 3 Å held where that potential left it. The DFT runs have no spin. It wasn't searched for unstable modes, and nothing tests whether the two would react.", "film": {"bulk_lattice_lengths_A": [5.113, 5.113, 13.757], "atoms": 180, "thickness_between_outer_atoms_A": 22.2, "plane_at_the_interface_before_relaxing": "6 O"}, "electrode": {"bulk_lattice_lengths_A": [4.233, 4.233, 4.233], "atoms": 90, "thickness_between_outer_atoms_A": 8.6, "plane_at_the_interface_before_relaxing": "9 Ti and 9 N", "strain_in_the_plane": "+2.1% and −1.4%"}, "shortest_distance_across": "1.96 Å, from the electrode's Ti to the film's O"}, "definitions": "The permittivity is along the film's normal. For a film of thickness t, 1/C per area is t/(ε ε₀) plus this one interface's inverse capacitance, and a capacitor's other interface adds its own. t counts from where the film would begin if all its atoms had the density of its middle, and each Å by which that plane is moved into the film adds 11.29/ε m²/F. A negative value only means that the film acts thinner than t. The added oxide thickness is the same quantity in Å of SiO₂. The electrode's imperfect screening is included. A small part of that, the Fermi level's rise within its bands, was worked out from its levels outside the program. Here t counts from 1.30 Å above the electrode's highest atom. Our DFT code's own output counts t from the input's dielectric_boundary, midway between the two sides, and lacks that small part, so it prints another value.", "with_relaxed_ions": {"method": "r²SCAN+rVV10, on 3×3 k-points with 0.15 eV of Gaussian smearing. A charged sheet over the film draws in 3×10¹² holes per cm², and the values come from a straight line through the potential's change in the film. The ions relax in its field, at 0 K, with the film free along its normal and in shear but clamped in its plane. Constant forces cancel those that the first relaxation left. Electrons were tried first, with frozen ions, and gave no value.", "program": "Our DFT code (PAW, 500 eV)", "known_error": "The permittivity was a median of 4% from measurements at room temperature, on 39 crystals, but four of the five measured above 30 came out 18 to 110% too high. The inverse capacitance failed its check, and in trials on about 40 stacks a thicker film, a tighter relaxation or an electrode's finer k-mesh moved it by up to 0.8 m²/F, but for one that then fell into another structure.", "warnings": ["Some of these results are doubtful; see the notes after them."], "errors_from_the_lines_bend_and_any_leak_alone": {"permittivity": 1.0, "inverse_capacitance_m2_per_F": 0.06}, "static_permittivity": 52.5, "inverse_interface_capacitance_m2_per_F": 0.6, "added_oxide_thickness_A": 0.2, "notes_on_the_results": {"warnings": ["The gate stack's results may be inaccurate because the permittivity varies by 2.4% near the middle of the film. Use a thicker film of one material.", "So high a permittivity rests on a soft mode, and is very sensitive to the lattice and the temperature."]}}, "with_frozen_ions": {"method": "r²SCAN+rVV10, on 3×3 k-points with 0.15 eV of Gaussian smearing. A charged sheet over the film draws in 3×10¹² holes per cm², and the values come from a straight line through the potential's change in the film. The ions are frozen. Electrons were tried first, with frozen ions, and gave no value.", "program": "Our DFT code (PAW, 500 eV)", "known_error": "The permittivity was 5% too high on average, against 36 measured crystals. This inverse capacitance wasn't compared with measurements. A k-mesh twice as fine moved it by up to 0.3 m²/F on ten electrodes. VASP repeated it within 0.5 on five of the six stacks that had a value in both codes.", "errors_from_the_lines_bend_and_any_leak_alone": {"permittivity": 0.03, "inverse_capacitance_m2_per_F": 0.2}, "electronic_permittivity": 4.7, "inverse_interface_capacitance_m2_per_F": -1.6, "added_oxide_thickness_A": -0.6}, "bulk_crystal": {"method": "The dielectric response of the film's bulk crystal in r²SCAN+rVV10, along the film's normal, at 0 K and in a fixed cell", "program": "our DFT code", "known_error": "Against measurements, the electronic value was 5% too high on average (41 crystals). The static one was a median of 5% off (43), but up to 60% too high where a mode is soft, and over three times too high in rutile.", "pressure_at_this_lattice_GPa": 0.3, "static_permittivity": 37.6, "electronic_permittivity": 4.67}, "structure": {"about": "As relaxed above. The first 180 atoms are the film's.", "cell_in_the_plane_A": [[-4.793, 7.446], [-6.114, -7.446]], "symbols": "O O O Li Li Ta Ta O O O O O O Li Li Ta Ta O O O O O O Li Li Ta Ta O O O O O O Li Li Ta Ta O O O O O O Li Li Ta Ta O O O O O O Li Li Ta Ta O O O O O O Li Li Ta Ta O O O O O O Li Li Ta Ta O O O O O O Li Li Ta Ta O O O O O O Li Li Ta Ta O O O O O O Li Li Ta Ta O O O O O O Li Li Ta Ta O O O O O O Li Li Ta Ta O O O O O O Li Li Ta Ta O O O O O O Li Li Ta Ta O O O O O O Li Li Ta Ta O O O O O O Li Li Ta Ta O O O O O O Li Li Ta Ta O O O Ti N Ti N Ti N Ti N Ti N Ti N Ti N Ti N Ti N Ti N Ti N Ti N Ti N Ti N Ti N Ti N Ti N Ti N Ti N Ti N Ti N Ti N Ti N Ti N Ti N Ti N Ti N Ti N Ti N Ti N Ti N Ti N Ti N Ti N Ti N Ti N Ti N Ti N Ti N Ti N Ti N Ti N Ti N Ti N Ti N", "positions_A": "-7.21 -2.67 38.65; -5.01 1.61 38.51; -8.52 -0.27 38.38; -6.09 0.03 37.96; -5.40 3.47 38.00; -3.45 1.50 37.60; -8.62 -2.10 37.72; -3.23 3.46 37.60; -4.48 5.82 36.87; -1.58 1.17 36.67; -4.21 1.06 35.96; -7.90 -1.79 36.04; -6.42 -3.97 35.79; -8.47 -3.56 34.98; -2.80 -0.03 35.07; -5.98 -2.05 35.25; -6.60 -5.77 35.14; -6.16 -0.28 34.53; -2.16 2.07 34.18; -3.87 4.81 34.18; -7.30 -2.62 33.59; -4.91 2.00 33.47; -8.86 -0.25 33.22; -5.63 0.04 32.60; -5.25 3.80 32.59; -3.15 1.68 32.54; -8.79 -2.04 32.57; -3.10 3.49 31.92; -4.54 5.75 31.67; -1.58 1.09 31.56; -4.28 1.08 30.98; -7.93 -1.69 30.92; -6.48 -3.96 30.66; -8.62 -3.64 30.00; -2.85 0.07 30.00; -6.09 -2.04 30.02; -6.50 -5.76 30.01; -6.15 -0.25 29.36; -2.17 2.04 29.09; -3.93 4.81 29.02; -7.33 -2.63 28.45; -4.91 2.03 28.36; -8.87 -0.24 28.11; -5.58 0.08 27.46; -5.24 3.80 27.44; -3.09 1.68 27.44; -8.84 -2.04 27.45; -3.10 3.49 26.81; -4.56 5.75 26.54; -1.57 1.08 26.45; -4.30 1.09 25.88; -7.93 -1.69 25.81; -6.47 -3.96 25.58; -8.62 -3.64 24.93; -2.85 0.07 24.89; -6.10 -2.04 24.92; -6.45 -5.75 24.90; -6.14 -0.26 24.23; -2.18 2.05 23.99; -3.93 4.81 23.92; -7.29 -2.70 23.37; -4.92 2.02 23.22; -8.83 -0.25 23.00; -5.66 0.08 22.27; -5.31 3.73 22.35; -3.12 1.73 22.38; -8.76 -2.06 22.37; -3.11 3.51 21.67; -4.49 5.82 21.49; -1.60 1.07 21.39; -4.25 1.15 20.70; -7.82 -1.64 20.81; -6.40 -3.94 20.36; -2.71 3.86 19.39; -2.85 0.01 19.81; -6.08 -2.03 19.68; -6.68 -5.74 19.82; -6.09 -0.18 19.06; -2.18 2.03 18.74; -4.27 4.78 18.71; -7.50 -2.53 18.42; -4.77 1.97 17.94; -8.83 -0.23 18.28; -5.67 0.13 16.97; -4.92 4.51 16.89; -2.99 1.80 16.78; -8.26 -1.56 16.92; -2.64 3.80 16.54; -4.00 6.18 16.42; -1.18 1.32 16.47; -6.54 4.78 38.65; -5.67 -5.83 38.51; -3.07 -0.27 38.38; -0.64 0.03 37.96; -6.06 -3.98 38.00; -8.90 1.50 37.60; -3.16 -2.10 37.72; -3.89 -3.99 37.61; -5.14 -1.63 36.87; -7.03 1.17 36.67; -9.66 1.06 35.96; -2.44 -1.79 36.04; -5.77 3.48 35.79; -7.81 3.88 34.98; -8.26 -0.03 35.07; -5.32 5.39 35.25; -5.94 1.68 35.14; -0.71 -0.28 34.53; -7.61 2.07 34.18; -4.53 -2.64 34.18; -6.64 4.83 33.59; -5.58 -5.44 33.47; -3.40 -0.25 33.22; -11.08 0.05 32.60; -5.91 -3.65 32.59; -8.60 1.68 32.54; -3.34 -2.04 32.57; -3.76 -3.95 31.92; -5.20 -1.69 31.67; -7.03 1.09 31.56; -9.74 1.08 30.98; -2.47 -1.69 30.92; -5.82 3.48 30.67; -7.96 3.81 30.01; -8.30 0.06 30.01; -5.43 5.41 30.02; -5.82 1.69 30.01; -0.70 -0.25 29.36; -7.62 2.04 29.10; -4.59 -2.64 29.02; -6.66 4.81 28.45; -5.56 -5.42 28.37; -3.42 -0.24 28.10; -11.05 0.06 27.45; -5.90 -3.65 27.47; -8.55 1.69 27.46; -3.37 -2.04 27.45; -3.75 -3.96 26.80; -5.21 -1.69 26.56; -7.02 1.09 26.45; -9.74 1.08 25.90; -2.49 -1.69 25.80; -5.84 3.48 25.52; -7.97 3.78 24.87; -8.32 0.08 24.88; -5.45 5.41 24.88; -5.85 1.68 24.89; -0.70 -0.23 24.25; -7.61 2.02 23.94; -4.59 -2.62 23.90; -6.66 4.84 23.30; -5.55 -5.40 23.27; -3.43 -0.23 22.95; -10.98 0.15 22.37; -5.87 -3.66 22.30; -8.54 1.67 22.25; -3.43 -2.03 22.33; -3.80 -3.96 21.69; -5.20 -1.67 21.37; -7.04 1.15 21.20; -9.82 1.08 20.83; -2.56 -1.80 20.61; -5.86 3.49 20.38; -3.25 -3.57 19.84; -8.36 -0.01 20.04; -5.41 5.43 19.95; -5.67 1.71 19.61; -0.94 -0.30 19.17; -7.51 2.31 18.72; -4.53 -2.47 18.62; -6.93 4.81 16.67; -5.58 -5.64 18.24; -3.66 -0.20 16.72; -0.29 -0.08 17.41; -6.50 -4.18 16.87; -8.64 1.60 17.49; -3.96 -2.22 16.65; -4.43 -4.25 16.50; -6.13 -1.83 16.45; -7.55 0.41 16.40; -2.59 3.86 6.18; -3.08 1.79 6.00; -3.08 1.79 8.17; -2.59 3.86 8.16; -2.60 3.85 10.28; -3.08 1.79 10.31; -3.07 1.79 12.48; -2.60 3.86 12.39; -2.61 3.85 14.46; -3.12 1.81 14.64; -5.16 2.20 6.18; -5.65 0.14 6.00; -5.65 0.14 8.17; -5.16 2.20 8.16; -5.15 2.21 10.26; -5.65 0.13 10.27; -5.64 0.11 12.36; -5.16 2.21 12.38; -5.24 2.21 14.36; -5.64 0.16 14.45; -7.73 0.55 6.18; -8.22 -1.52 6.00; -8.22 -1.52 8.17; -7.73 0.55 8.16; -7.73 0.55 10.27; -8.22 -1.52 10.29; -8.21 -1.53 12.40; -7.73 0.55 12.35; -7.70 0.59 14.39; -8.20 -1.54 14.61; -0.99 1.38 6.18; -1.48 -0.69 6.00; -1.48 -0.69 8.17; -0.99 1.38 8.16; -1.00 1.38 10.26; -1.48 -0.69 10.27; -1.49 -0.70 12.37; -0.99 1.37 12.38; -0.98 1.36 14.50; -1.48 -0.69 14.45; -3.56 -0.28 6.18; -4.05 -2.34 6.00; -4.05 -2.35 8.17; -3.56 -0.28 8.16; -3.56 -0.27 10.25; -4.05 -2.34 10.30; -4.05 -2.33 12.45; -3.56 -0.27 12.39; -3.56 -0.23 14.50; -4.05 -2.32 14.59; -6.13 -1.93 6.18; -6.62 -4.00 6.00; -6.62 -4.00 8.17; -6.13 -1.93 8.16; -6.13 -1.94 10.28; -6.62 -4.00 10.27; -6.61 -4.00 12.39; -6.14 -1.94 12.38; -6.16 -1.91 14.46; -6.62 -4.01 14.49; -4.19 6.34 6.18; -4.67 4.27 6.00; -4.68 4.27 8.17; -4.19 6.34 8.16; -4.18 6.34 10.28; -4.68 4.27 10.28; -4.68 4.30 12.39; -4.19 6.34 12.38; -4.23 6.35 14.48; -4.71 4.25 14.51; -6.76 4.69 6.18; -7.24 2.62 6.00; -7.25 2.62 8.17; -6.76 4.69 8.16; -6.77 4.68 10.27; -7.24 2.62 10.27; -7.27 2.63 12.36; -6.76 4.69 12.39; -6.71 4.69 14.49; -7.23 2.62 14.48; -4.54 -4.42 6.18; -9.81 0.97 6.00; -9.82 0.96 8.17; -4.54 -4.41 8.16; -4.54 -4.42 10.27; -9.82 0.96 10.27; -9.83 0.95 12.38; -4.55 -4.42 12.38; -4.55 -4.49 14.44; -9.81 0.96 14.51"}, "notes_on_the_results": {"warnings": ["At the interface, 1 O of the film's atoms lost at least half of their bonds within it."]}, "run_times": ["structure search with the learned potential PET-MAD and D3 (270 atoms): 538 s on 16 vCPUs (Intel Xeon).", "r²SCAN+rVV10 relaxation of the stack in our DFT code (270 atoms): 2,538 s on 32 vCPUs (AMD EPYC).", "r²SCAN+rVV10 gating of the stack with frozen ions in our DFT code, 2 runs (270 atoms): 1,151 to 1,308 s each on 32 vCPUs (AMD EPYC).", "r²SCAN+rVV10 gating of the stack with relaxed ions in our DFT code (270 atoms): 20,979 s on 60 vCPUs (Intel Xeon).", "r²SCAN+rVV10 dielectric response of the bulk crystal in our DFT code (10 atoms): 53 s on 16 vCPUs (AMD EPYC)."]}